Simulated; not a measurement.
{"formula": "LaSc2S3", "space_group": "P-3m1", "property": "relaxed structure and formation energy", "method": {"name": "r²SCAN", "program": "dft", "known_error": "On compounds other than oxides and halides in our tests, it missed measured formation enthalpies by 0.06 eV per atom and volumes by 1.6% on average. Its competing phases and elements may have used any of our builds. Put on one zero, their energies agreed within 0.13 meV per atom in nine of ten, but about one magnetic run in fifty ended in another state."}, "notes": ["A learned potential took the relaxation's first steps, and DFT finished it. No distortion of lower symmetry was looked for, except any that an order of spins or orbitals brings, so the crystal may be unstable against one.", "The hull is built from a list of measured and predicted phases of these elements, in the same method. Most of those were relaxed by a learned potential and then loosely by DFT, which in a few left the potential's cell as it was.", "In our tests the cohesive energies of 22 transition metals missed by 0.4 eV per atom on average, and a compound carries its elements' errors in proportion.", "The states at the Fermi level are averaged over about 0.1 eV.", "A label such as S1 counts that element's sites, in the structure's order.", "The formation energy is relative to double hcp La, hcp Sc (ferromagnetic in r²SCAN, unlike the real metal; the moments lower that metal by about 40 meV per Sc atom) and orthorhombic S₈.", "Our list of phases has no other structure of this formula, so none was compared."], "structure": {"cell": {"a": 3.785, "c": 9.709}, "sites": [["La", "1a", 0, 0, 0], ["Sc", "2d", "1/3", "2/3", 0.344], ["S", "1b", 0, 0, 0.5], ["S", "2d", "1/3", "2/3", 0.7997]], "relaxed_in": "r²SCAN", "before_relaxation": {"source": "a calculated one from the Open Quantum Materials Database", "space_group": "P-3m1", "cell": {"a": 3.786, "c": 9.673}, "sites": [["La", "1a", 0, 0, 0], ["Sc", "2d", "1/3", "2/3", 0.3432], ["S", "1b", 0, 0, 0.5], ["S", "2d", "1/3", "2/3", 0.8014]]}}, "values": {"formation_energy_eV_per_atom": -2.187, "energy_above_hull_meV_per_atom": 40, "cohesive_energy_eV_per_atom": 5.66, "band_gap_eV": 0.0, "states_at_fermi_level_per_eV_per_atom": 0.55, "unenhanced_sommerfeld_coefficient_mJ_per_K2_per_mol_of_atoms": 1.29, "density_g_per_cm3": 4.48, "volume_Å3_per_atom": 20.08, "magnetic_order": "none", "dimensions_of_bonding": 3, "is_polar": false, "nearest_neighbours_Å": {"Sc–S": 2.59, "La–S": 2.93}, "neighbours": {"La": "6 S at 2.93 Å and 6 La at 3.79 Å [LaS₆ octahedron, angles 81 to 99°]", "Sc": "6 S (3 at 2.59 and 3 at 2.66 Å) [ScS₆ octahedron, angles 88 to 94°]", "S1": "6 Sc at 2.66 Å", "S2": "3 Sc at 2.59 Å and 3 La at 2.93 Å"}, "shortest_distances_of_other_pairs_Å": {"Sc–Sc": 3.73, "La–Sc": 3.99}, "lowest_mixture_of_other_formulas": [{"formula": "ScS", "space_group": "P6_3/mmc", "share_of_atoms": 0.667, "formation_energy_eV_per_atom": -2.123, "structure_is_by_analogy": true}, {"formula": "LaS", "space_group": "Fm-3m", "share_of_atoms": 0.333, "formation_energy_eV_per_atom": -2.435, "structure_is_from": "the Materials Project"}], "energy_above_that_mixture_meV_per_atom": 40}, "notes_on_the_results": {"notes": ["Through its 6 S, La shares edges with 6 La and 6 Sc, and corners with 6 Sc. Through its 6 S, Sc shares edges with 3 La and 9 Sc, and corners with 3 La and 3 Sc (Sc–S–Sc 180°).", "No lower state came from starting with parallel or opposed spins."]}, "run_times": {"relaxation_and_ground_state": ["The learned potential PET-MAD, first guess at the structure, which DFT may not use (6 atoms): 13 s on 4 vCPUs (AMD EPYC).", "r²SCAN single point, 11 runs: from 6 s (6 atoms, 243 k-points, light settings) to 14 s (12 atoms, 162 k-points, spin-polarised, light settings) on 4 vCPUs (AMD EPYC), summing to 92 s.", "r²SCAN single point, 2 runs (12 atoms, 200 k-points, spin-polarised, light settings): 8 to 12 s each on 16 vCPUs (AMD EPYC).", "r²SCAN relaxation (6 atoms, 400 k-points, 5 steps): 14 s on 4 vCPUs (AMD EPYC).", "r²SCAN single point with band energies (6 atoms, 432 k-points, bands at 235 k-points): 16 s on 4 vCPUs (AMD EPYC).", "Together these used 14 vCPU-minutes."]}}